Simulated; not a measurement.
{"formula": "Sr2Zn4GaSi3", "space_group": "P-4m2", "property": "plasma frequency and Fermi velocity", "method": {"name": "r²SCAN", "program": "The DFT code and BoltzTraP2 26.3.1", "known_error": "In our tests on 28 metals, its plasma frequencies missed the measured ones by 13% in the median and were mostly too high, most of all in the magnets Fe and FeSn, at 1.7 and 2.6 times the measured."}, "notes": ["BoltzTraP2 interpolated the bands from 4464 irreducible k-points. The sums over the Fermi surface are at 300 K, without spin–orbit coupling. The plasma frequency is Drude's, unscreened. All electrons are taken to have one mean free path λ, which isn't calculated. Correlations that make electrons heavier are left out."], "values": {"plasma_frequency_eV": 4.42, "rms_fermi_velocity_1e5_m_per_s": 8.05, "resistivity_times_mean_free_path_1e-16_ohm_m2": 22.7, "lowest_plasma_frequency_eV": 1.59, "highest_plasma_frequency_eV": 5.3, "resistivity_times_mean_free_path_along_best_axis_1e-16_ohm_m2": 16.3, "resistivity_times_mean_free_path_along_worst_axis_1e-16_ohm_m2": 107}, "structure": {"cell": {"a": 4.251, "c": 10.634}, "sites": [["Sr", "2g", 0, 0.5, 0.246], ["Zn", "1a", 0, 0, 0], ["Zn", "1b", 0.5, 0.5, 0], ["Zn", "2g", 0, 0.5, 0.6366], ["Ga", "1c", 0.5, 0.5, 0.5], ["Si", "1d", 0, 0, 0.5], ["Si", "2g", 0, 0.5, 0.8677]], "relaxed_in": "r²SCAN", "starting_structure": "a calculated one from the Alexandria database"}, "ground_state": {"method": "r²SCAN", "program": "dft", "energy_above_hull_meV_per_atom": 19, "magnetic_order": "none"}, "notes_on_the_results": {"notes": ["The plasma frequency is 5.30 eV in the ab plane and 1.59 along c, with a root mean square of 4.42. On their own k-mesh, these sums have 0.22 states per eV and atom at the Fermi level.", "The resistivity times λ is 16.3 × 10⁻¹⁶ Ω m² in the ab plane and 107 along c, with a harmonic mean of 22.7."]}, "run_times": {"this_property": ["r²SCAN single point with band energies (10 atoms, 256 k-points, bands at 50 k-points): 21 s on 4 vCPUs (AMD EPYC).", "r²SCAN single point with band energies, 11 runs (10 atoms, 256 k-points): from 9 s (bands at 115 k-points) to 58 s (bands at 2,232 k-points) on 16 vCPUs (AMD EPYC), summing to 4.7 min.", "BoltzTraP2, band interpolation and Boltzmann transport, 5 runs (10 atoms): from 6 s (3 bands, 50 irreducible k-points) to 33 s (4 bands, 1,672 irreducible k-points) on 4 vCPUs (AMD EPYC), summing to 64 s.", "BoltzTraP2, band interpolation and Boltzmann transport (10 atoms, 4 bands, 4,464 irreducible k-points): 80 s on 32 vCPUs (AMD EPYC).", "Together these used 2.1 vCPU-hours."]}}